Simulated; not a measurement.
{"formula": "Pb3O4", "space_group": "P4_2/mbc", "property": "relaxed structure and ground state", "method": {"name": "vdW-DF-cx", "program": "VASP 6.6.1", "in_general": "The crystal is relaxed with density functional theory in VASP, a plane-wave PAW code, using vdW-DF-cx, a nonlocal van der Waals functional, with spin. DFT starts from a learned potential's guess (PET-MAD or PET-OMat) where that lies near the starting structure, and from the starting structure too where the guess goes far. A few collinear magnetic orders are tried wherever a moment survives, and the relaxation keeps the starting symmetry unless such an order lowers it. All this is at 0 K, for perfectly ordered crystals, without zero-point energy, spin–orbit coupling or a Hubbard U. VASP gives the energies, forces and stresses, and our own optimiser moves the atoms and the cell, with the stress corrected for the finite cutoff.", "caveats": ["Spin–orbit coupling, which is left out, may narrow or close this gap. In our tests on 186 insulators with lead, pooled over methods from PBE and r²SCAN to hybrids and G₀W₀, it took 0.3 eV off the gap in the median, and up to 1.4."]}, "values": {"volume_Å3_per_atom": 18.6, "density_g_per_cm3": 8.74, "formation_energy_eV_per_atom": -1.067, "band_gap_eV": 1.17, "least_direct_gap_eV": 1.25, "magnetic_order": "none"}, "structure": {"cell": {"a": 8.834, "c": 6.676}, "sites": [["Pb", "4d", 0, 0.5, 0.25], ["Pb", "8h", 0.1422, 0.1613, 0], ["O", "8g", 0.327, 0.827, 0.25], ["O", "8h", 0.0931, 0.6386, 0]], "relaxed_in": "vdW-DF-cx", "starting_structure": "a measured one from the Crystallography Open Database", "before_relaxation": {"space_group": "P4_2/mbc", "cell": {"a": 8.811, "c": 6.563}, "sites": [["Pb", "4d", 0, 0.5, 0.25], ["Pb", "8h", 0.14, 0.163, 0], ["O", "8g", 0.329, 0.829, 0.25], ["O", "8h", 0.096, 0.637, 0]]}}, "measured": ["Measured at 293 K: a = 8.811 Å and c = 6.563 Å (Gavarri and Weigel, Journal of Solid State Chemistry, 1975; COD 9012124). The relaxed volume is 2.2% larger. In the measured cell, the relaxed fractional coordinates put every atom within 0.03 Å of its measured place."], "notes_on_the_results": {"notes": ["Relaxed Pb₃O₄: space group P4_2/mbc, 28 atoms in the primitive cell, 18.60 Å³ per atom, 8.74 g/cm³", "Neighbours: Pb1 has 6 O (2 at 2.16 and 4 at 2.23 Å) [PbO₆ octahedron, angles 83 to 99°]. Pb2 has 4 O (2 at 2.24, 1 at 2.35 and 1 at 2.73 Å) [PbO₄, all to one side, with angles of 71, 86, 97 and 145°]. O1 has 3 Pb (1 at 2.16 and 2 at 2.24 Å). O2 has 4 Pb (2 at 2.23, 1 at 2.35 and 1 at 2.73 Å). The shortest Pb–Pb distance is 3.34 Å.", "Formation energy: −1.067 eV per atom, from fcc Pb (space group Fm-3m) and O₂ molecules.", "Magnetism: no moments survive from a start with parallel spins.", "Band gap (vdW-DF-cx): 1.17 eV, indirect, from M to Γ. The least direct gap is 1.25 eV, at Γ. Spin–orbit coupling, which is left out, may narrow or close this gap. In our tests on 186 insulators with lead, pooled over methods from PBE and r²SCAN to hybrids and G₀W₀, it took 0.3 eV off the gap in the median, and up to 1.4."]}, "run_times": {"this_calculation": ["VASP, vdW-DF-cx single point, 2 runs (28 atoms): 2.0 min (8 k-points, spin-polarised, light settings) and 3.3 min (54 k-points) on 32 vCPUs.", "The learned potential PET-OMat, finite-difference Hessian to precondition DFT's relaxation (28 atoms): 10 s on 4 vCPUs (AMD EPYC).", "VASP, vdW-DF-cx relaxation (28 atoms, 8 k-points, 4 steps): 4.1 min on 32 vCPUs (AMD EPYC).", "VASP, vdW-DF-cx single point with band energies (28 atoms, 16 k-points, bands at 34 k-points): 4.6 min on 32 vCPUs (Intel Xeon).", "Together these used 7.5 vCPU-hours."]}}